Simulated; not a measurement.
{"reaction": "Nb(NtBu)Et3 → Nb(NtBu)HEt2 + C2H4", "what": "β-Hydride elimination from Et in (tert-butylimido)triethylniobium, in the gas", "ligands": {"NtBu": "tert-butylimido", "Et": "ethyl"}, "about": "Each species is calculated as one uncharged molecule in vacuum, in its lowest form found, whatever its form in a real solid, liquid or vapour. Molecules are chosen to fill series, and some have never been made.", "series": ["β-Hydride elimination from Et in M(NtBu)Et3, in the gas", "β-Hydride elimination from X in Nb(NtBu)X3, in the gas"], "method": {"program": "The DFT code, in Gaussian basis sets, with all electrons and scalar relativity (X2C).", "structures": "Shapes, conformers and spins were searched with the learned potential OrbMol-v2. The lowest few of each spin were then relaxed in PBE0-D3(BJ), which also gave the harmonic vibrations. That used x2c-TZVPPall on C and H, and the energies' basis on other atoms.", "energies": "Single points on those structures, each with a search for lower electronic states, in x2c-TZVPPall (quadruple zeta from K on) with added diffuse functions, and with no counterpoise correction. Open shells are unrestricted, and so is a singlet where that lowers it. Each species has the spin that is lowest in ωB97M-V, which is the main method. ωB97M(2) is a double hybrid.", "CCSD(T)": "On restricted Hartree–Fock orbitals, in x2c-TZVPPall, plus MP2's change on going to x2c-QZVPPall with added diffuse functions. Hf to Hg instead have cc-pwCVTZ-PP and cc-pwCVQZ-PP, with core potentials. The valence is correlated, with any shells just under it, and the rest is frozen. It isn't extrapolated to a complete basis.", "thermal_terms": "An ideal gas at 1 bar, of rigid rotors with PBE0-D3(BJ)'s unscaled harmonic vibrations. The entropy of modes under about 100 cm⁻¹ is damped by Grimme's formula. Only one conformer counts, so entropies and free energies of floppy molecules are rough. All the methods share these terms, and the spin–orbit shift.", "charges_and_bond_orders": "Intrinsic charges and spin populations come from the DFT code's own form of intrinsic atomic orbitals, and bond orders are Wiberg–Mayer indices in similar orbitals.", "spin_orbit_coupling": "Its shift is that of self-consistent two-component PBE0, in a triple-zeta basis with spin–orbit core potentials on heavy atoms. A light degenerate radical has its first-order lowering instead, and a free F, Cl or Br atom has its hydride's shift plus that lowering (an atom's from the DFT code's built-in PBE atom)."}, "check_against_measurements": "This kind of step is unchecked, as the check had no such case. On 16 measured enthalpies of reductive elimination (of H2, CH4, SiH4 or a halogen, mostly from groups 13 and 14), ωB97M-V is off by a mean of 11 kJ/mol (3.7%), and passes the marks that were set beforehand.", "check_of_the_search": "Of 139 random reactions that were searched again, with 2.5 times the effort and other random starts, 0 of 263 species and 2 of 32 saddles came out over 4 kJ/mol lower. The largest fall in a barrier was 41 kJ/mol (13%). The reaction enthalpies moved by a mean of 0.1 kJ/mol (0.04%). That leaves out 1 whose repeat hadn't ended.", "products_less_reactants": {"enthalpy_at_298_K_kJ_per_mol": {"ωB97M-V": 111.7, "PBE0-D3(BJ)": 129.3, "r²SCAN-D4": 125.1, "ωB97M(2)": 111.1, "CCSD(T)": 110.0}, "agreement": "The 5 values agree on its sign. They span 19 kJ/mol, or 17% of ωB97M-V's.", "its_parts_kJ_per_mol": {"ωB97M-V electronic energy": 126.8, "spin–orbit shift": 0.1, "PBE0-D3(BJ) zero-point energy": -13.0, "heating to 298 K": -2.2}, "PBE0-D3(BJ)_entropy_at_298_K_J_per_mol_K": 129, "ωB97M-V_Gibbs_energy_at_1_bar_kJ_per_mol": {"298 K": 73, "500 K": 44, "700 K": 14}, "D3(BJ)_dispersion's_part_of_PBE0's_value_kJ_per_mol": 11.9}, "barrier": {"path": "One step, in the reactant's spin, in which a hydrogen moves from the ligand's β carbon to the centre, through a four-membered ring. No other mechanism was searched, and one may be faster.", "no_result": "In 32 tries the learned potential OrbMol-v2 found no saddle point that joins these reactants and products. That doesn't show that there is none."}, "species": [{"species": "Nb(NtBu)Et3", "name": "(tert-butylimido)triethylniobium", "formula": "C10H24NNb", "spin": "singlet", "starts_relaxed": {"by the learned potential": 40, "by DFT, until clearly higher": 2}, "in_PBE0-D3(BJ)": {"bonds_to_the_centre": [{"ligand": "NtBu", "count": 1, "distances_Å": {"Nb–N": 1.737}, "bond_order": 2.22, "relaxed_force_constant_N_per_m": 721, "ligand's_intrinsic_charge_e": -0.27}, {"ligand": "Et", "count": 2, "distances_Å": {"Nb–C": 2.155}, "bond_order": 0.87, "relaxed_force_constant_N_per_m": 186, "ligand's_intrinsic_charge_e": -0.33}, {"ligand": "Et", "count": 1, "distances_Å": {"Nb–C": 2.167}, "bond_order": 0.85, "relaxed_force_constant_N_per_m": 192, "ligand's_intrinsic_charge_e": -0.34}], "angles_degrees": {"C–Nb–C": [112, 113, 115], "C–Nb–N": [104, 105, 106]}, "centre's_charge_e": {"intrinsic": 1.27, "Bader": 2.15}, "dipole_moment_D": 0.59, "highest_filled_level_eV": -6.71, "orbital_gap_eV": 5.92, "zero_point_energy_kJ_per_mol": 831.3, "entropy_at_298_K_J_per_mol_K": 605, "strongest_harmonic_infrared_bands_[cm⁻¹,km/mol]": [[1327, 328], [3023, 109], [3075, 57], [3129, 79], [3134, 66]], "atoms_Å": "Nb 0.000 0.000 0.000; C 1.146 2.090 3.138; C -0.233 1.561 2.748; C -0.753 0.612 3.827; C -1.205 2.723 2.557; N -0.121 0.841 1.515; H 1.851 1.265 3.250; H 1.097 2.638 4.082; H 1.526 2.763 2.367; H -0.849 1.131 4.783; H -0.069 -0.229 3.953; H -1.732 0.219 3.545; H -2.188 2.351 2.264; H -0.845 3.392 1.774; H -1.311 3.295 3.482; C -3.229 -0.035 0.124; C -1.986 -0.741 -0.390; H -4.156 -0.509 -0.214; H -3.242 -0.024 1.216; H -3.260 1.006 -0.205; H -1.946 -1.781 -0.025; H -2.010 -0.820 -1.492; C 1.598 -2.184 -1.100; C 1.416 -1.603 0.303; H 2.268 -3.050 -1.119; H 0.650 -2.528 -1.533; H 2.023 -1.453 -1.796; H 2.364 -1.249 0.718; H 1.021 -2.352 0.997; C 2.151 1.891 -1.141; C 0.697 1.504 -1.395; H 2.807 1.016 -1.085; H 2.253 2.425 -0.194; H 2.558 2.534 -1.928; H 0.049 2.386 -1.385; H 0.592 1.048 -2.394"}}, {"species": "Nb(NtBu)HEt2", "name": "(tert-butylimido)diethylhydridoniobium", "formula": "C8H20NNb", "spin": "singlet", "starts_relaxed": {"by the learned potential": 36, "by DFT, until clearly higher": 3}, "in_PBE0-D3(BJ)": {"bonds_to_the_centre": [{"ligand": "NtBu", "count": 1, "distances_Å": {"Nb–N": 1.734}, "bond_order": 2.22, "relaxed_force_constant_N_per_m": 715, "ligand's_intrinsic_charge_e": -0.25}, {"ligand": "H", "count": 1, "distances_Å": {"Nb–H": 1.806}, "bond_order": 0.75, "relaxed_force_constant_N_per_m": 159, "ligand's_intrinsic_charge_e": -0.31}, {"ligand": "Et", "count": 2, "distances_Å": {"Nb–C": 2.165}, "bond_order": 0.74, "relaxed_force_constant_N_per_m": 199, "ligand's_intrinsic_charge_e": -0.27}], "angles_degrees": {"C–Nb–C": [99], "C–Nb–H": [121], "C–Nb–N": [105], "H–Nb–N": [104]}, "centre's_charge_e": {"intrinsic": 1.11, "Bader": 2.07}, "dipole_moment_D": 0.35, "highest_filled_level_eV": -6.35, "orbital_gap_eV": 5.82, "zero_point_energy_kJ_per_mol": 684.1, "entropy_at_298_K_J_per_mol_K": 516, "strongest_harmonic_infrared_bands_[cm⁻¹,km/mol]": [[1323, 328], [1694, 267], [3047, 75], [3130, 76], [3136, 63]], "atoms_Å": "Nb 0.000 0.000 0.000; C 0.777 2.121 -3.222; C 1.598 1.915 -1.950; C 1.862 3.257 -1.271; C 2.917 1.221 -2.281; N 0.846 1.085 -1.055; H -0.174 2.600 -2.985; H 0.573 1.162 -3.700; H 1.320 2.752 -3.929; H 2.433 3.111 -0.353; H 2.431 3.915 -1.931; H 0.920 3.744 -1.016; H 2.729 0.253 -2.747; H 3.495 1.054 -1.371; H 3.512 1.830 -2.965; H -1.328 1.014 0.684; C 1.237 0.331 2.177; C 1.529 -0.848 1.276; H 0.978 0.063 3.202; H 0.314 0.935 1.872; H 2.031 1.074 2.184; H 2.551 -0.899 0.916; H 1.233 -1.803 1.710; C -1.710 -1.001 -1.567; C -0.438 -1.739 -1.214; H -1.897 -0.064 -0.937; H -2.626 -1.562 -1.377; H -1.719 -0.623 -2.587; H -0.613 -2.634 -0.616; H 0.199 -1.970 -2.060"}}, {"species": "C2H4", "name": "ethylene", "formula": "C2H4", "smiles": "C=C", "spin": "singlet"}], "run_times": ["search over shapes, conformers and spins, with the learned potential OrbMol-v2, 3 runs (6 to 36 atoms): 14 to 516 s each on 4 vCPUs (AMD EPYC).", "PBE0-D3(BJ) relaxations and vibrations, in the DFT code, 2 runs (30 to 36 atoms): 432 to 963 s each on 16 vCPUs (AMD EPYC).", "single points in four functionals, with PBE0's charges and bond orders, in the DFT code, 2 runs (30 to 36 atoms): 171 to 257 s each on 16 vCPUs (AMD EPYC).", "PBE0-D3(BJ) relaxations and vibrations, in the DFT code (6 atoms): 10 s on 4 vCPUs (AMD EPYC).", "single points in four functionals, with PBE0's charges and bond orders, in the DFT code (6 atoms): 17 s on 4 vCPUs (AMD EPYC).", "PBE0 single points without and with spin–orbit coupling, in the DFT code (36 atoms): 40 s on 16 vCPUs (AMD EPYC).", "CCSD(T) in a triple-zeta basis, and MP2 in a quadruple-zeta one, in the DFT code, 2 runs (30 to 36 atoms): 48 to 71 s each on one H200.", "PBE0 single points without and with spin–orbit coupling, in the DFT code (30 atoms): 39 s on 8 vCPUs (AMD EPYC).", "PBE0 single points without and with spin–orbit coupling, in the DFT code (6 atoms): 3 s on 4 vCPUs (AMD EPYC).", "CCSD(T) in a triple-zeta basis, and MP2 in a quadruple-zeta one, in the DFT code (6 atoms): 5 s on 4 vCPUs (AMD EPYC).", "search for the saddle point, with the learned potential OrbMol-v2 (36 atoms): 989 s on 4 vCPUs (Intel Xeon)."]}